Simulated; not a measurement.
{"formula": "Sr3FeSn2O9", "space_group": "P-3m1", "property": "phonon spectrum", "method": {"name": "harmonic phonons by finite displacements in r²SCAN+U", "program": "Our DFT code for the forces and phonopy 4.13 for the dynamical matrices, with our own scripts for the force constants, their interpolation and the sums", "known_error": "In our tests of r²SCAN, 11 of 136 crystals with a measured structure had an imaginary mode, and in 7 crystals whose lowest mode was at 20i to 73i cm⁻¹, VASP's lay within 9 cm⁻¹ of it. Those tests had phonopy's usual interpolation, and not this one, which hasn't been tested against measurement. It's least sure for the softest sound waves, which it can make too stiff or too soft, above all in layers, chains or molecules."}, "notes": ["The force constants are from frozen waves at 4 distinct wavevectors, on a superlattice that is at least 11 Å across.", "The electrons are smeared by 0.15 eV, which weakens any anomaly that comes from the Fermi surface.", "The zone's boundary is listed only where a wave doubles the cell.", "r²SCAN can invent an imaginary mode in a magnetic metal: in our test it gave a stable ferromagnet (hcp Co) a large one, in two programs.", "The k-points can move a metal's low modes far: in our tests a denser mesh raised one by half in one metal, and made a large imaginary one real in another.", "A negative frequency is an imaginary one.", "The values leave out spin–orbit coupling.", "The remaining notes are on the crystal's structure and ground state.", "r²SCAN+U can choose the wrong magnetic order, or give one to a crystal that really has none."], "caution": "Some of these results are doubtful; see the notes after them.", "structure": {"cell": {"a": 5.646, "c": 6.941}, "sites": [["Sr", "1a", 0, 0, 0], ["Sr", "2d", "1/3", "2/3", 0.3413], ["Fe", "1b", 0, 0, 0.5], ["Sn", "2d", "1/3", "2/3", 0.8294], ["O", "3e", 0.5, 0, 0], ["O", "6i", 0.163, 0.837, 0.6599]], "relaxed_in": "r²SCAN+U (U = 2.5 eV on Fe)", "starting_structure": "a calculated one from the Alexandria database"}, "values": {"has_imaginary_modes": true, "most_imaginary_frequency_cm-1": -137, "most_imaginary_at": "A", "highest_frequency_cm-1": 827, "optical_frequencies_at_gamma_cm-1": [-62, -28, -28, 16, 16, 41, 83, 104, 104, 105, 105, 116, 116, 116, 118, 206, 206, 217, 243, 243, 245, 263, 263, 264, 290, 307, 307, 347, 347, 348, 348, 383, 390, 447, 447, 549, 549, 641, 690, 690, 732, 823], "frequencies_at_zone_boundary_cm-1": {"A": [-137, -137, -134, 57, 57, 80, 80, 96, 108, 108, 115, 115, 118, 119, 138, 138, 151, 158, 185, 199, 220, 220, 242, 242, 274, 274, 275, 275, 306, 311, 331, 331, 367, 367, 368, 390, 416, 416, 580, 580, 616, 684, 684, 717, 827], "M": [-118, 74, 77, 90, 93, 98, 99, 104, 104, 107, 113, 116, 130, 146, 150, 169, 173, 181, 208, 218, 227, 227, 233, 245, 260, 267, 269, 273, 292, 302, 302, 308, 356, 357, 391, 397, 398, 455, 557, 577, 600, 657, 685, 775, 800], "L": [-27, -26, 78, 87, 90, 95, 97, 100, 102, 106, 119, 121, 129, 133, 151, 154, 158, 198, 230, 231, 231, 237, 240, 242, 246, 264, 267, 275, 282, 286, 311, 314, 343, 354, 394, 408, 428, 430, 549, 564, 609, 648, 690, 768, 803]}, "dispersion_cm-1": {"(ζ, 0, 0)": {"ζ = 0": [-62, -28, -28, 0, 0, 0, 16, 16, 41, 83, 104, 104, 105, 105, 116, 116, 116, 118, 206, 206, 217, 243, 243, 245, 263, 263, 264, 290, 307, 307, 347, 347, 348, 348, 383, 390, 447, 447, 549, 549, 641, 690, 690, 732, 823], "ζ = 1/4*": [-100, 51, 58, 61, 83, 90, 98, 99, 101, 103, 104, 106, 115, 124, 127, 132, 144, 146, 196, 214, 222, 229, 234, 245, 259, 262, 273, 283, 293, 314, 330, 335, 354, 354, 392, 394, 424, 462, 527, 562, 628, 668, 688, 746, 817], "ζ = 1/2": [-118, 74, 77, 90, 93, 98, 99, 104, 104, 107, 113, 116, 130, 146, 150, 169, 173, 181, 208, 218, 227, 227, 233, 245, 260, 267, 269, 273, 292, 302, 302, 308, 356, 357, 391, 397, 398, 455, 557, 577, 600, 657, 685, 775, 800]}, "(ζ, ζ, 0)": {"ζ = 0": [-62, -28, -28, 0, 0, 0, 16, 16, 41, 83, 104, 104, 105, 105, 116, 116, 116, 118, 206, 206, 217, 243, 243, 245, 263, 263, 264, 290, 307, 307, 347, 347, 348, 348, 383, 390, 447, 447, 549, 549, 641, 690, 690, 732, 823], "ζ = 1/3*": [-17, 49, 49, 74, 94, 94, 94, 102, 102, 110, 114, 114, 153, 154, 154, 179, 190, 190, 209, 218, 218, 226, 226, 234, 258, 258, 258, 282, 301, 301, 331, 331, 333, 350, 389, 389, 459, 472, 472, 535, 647, 647, 693, 786, 786], "ζ = 1/2": [-118, 74, 77, 90, 93, 98, 99, 104, 104, 107, 113, 116, 130, 146, 150, 169, 173, 181, 208, 218, 227, 227, 233, 245, 260, 267, 269, 273, 292, 302, 302, 308, 356, 357, 391, 397, 398, 455, 557, 577, 600, 657, 685, 775, 800]}, "(0, 0, ζ)": {"ζ = 0": [-62, -28, -28, 0, 0, 0, 16, 16, 41, 83, 104, 104, 105, 105, 116, 116, 116, 118, 206, 206, 217, 243, 243, 245, 263, 263, 264, 290, 307, 307, 347, 347, 348, 348, 383, 390, 447, 447, 549, 549, 641, 690, 690, 732, 823], "ζ = 1/4*": [-116, -111, -111, 38, 38, 75, 83, 83, 93, 103, 103, 112, 112, 117, 118, 124, 124, 134, 210, 217, 217, 227, 239, 239, 262, 262, 278, 301, 301, 304, 332, 332, 362, 362, 374, 393, 430, 430, 566, 566, 630, 687, 687, 722, 826], "ζ = 1/2": [-137, -137, -134, 57, 57, 80, 80, 96, 108, 108, 115, 115, 118, 119, 138, 138, 151, 158, 185, 199, 220, 220, 242, 242, 274, 274, 275, 275, 306, 311, 331, 331, 367, 367, 368, 390, 416, 416, 580, 580, 616, 684, 684, 717, 827]}}, "density_of_states": {"bin_width_cm-1": 50, "percent_of_modes": [1, 12, 18, 8, 11, 12, 7, 7, 3, 2, 2, 2, 3, 4, 1, 2, 2], "percent_imaginary": 3.1}, "mean_frequency_cm-1": null, "zero_point_energy_meV_per_atom": null, "vibrational_entropy_J_per_K_mol_atoms": null, "isochoric_heat_capacity_J_per_K_mol_atoms": null}, "ground_state": {"method": "r²SCAN+U", "program": "our DFT code", "energy_above_hull_meV_per_atom": 58, "magnetic_order": "ferromagnetic", "kind_of_order_is_decided_in_this_method": false}, "notes_on_the_results": {"notes": ["For the interpolation, each force constant is shared among its pair's periodic images, with weights that fall as the seventh power of their distance, and the shares are then adjusted to meet Born and Huang's conditions of rotational invariance and zero stress. That leaves the modes at the superlattice's own wavevectors as they were calculated.", "The imaginary modes weren't calculated again with more k-points, although too few can make one where the bands are steep.", "There are imaginary modes at 4 of the 4 wavevectors that were calculated. The lowest calculated mode is 137i cm⁻¹ at A. It has 100% of its kinetic energy on O. O moves furthest. So the crystal, as calculated, would distort at 0 K, unless zero-point motion prevents it. Heat can make such a structure stable, which harmonic phonons can't show.", "The sums over the modes don't count as values, since they need every mode to be real. With every imaginary mode, which is 3.1% of all, taken as a real one of the same size, the sums over the zone give a mean frequency of 281 cm⁻¹, a zero-point energy of 52.3 meV per atom, and at 298 K an entropy of 25.9 and a heat capacity of 20.8 J/(K·mol of atoms). The lowest gap in the spectrum runs from 580 to 598 cm⁻¹.", "It's calculated as a metal, without LO–TO splitting, so if the real crystal has a gap, the top of each band of modes may be too low.", "The forces are those of its calculated ferromagnetic order at 0 K.", "The dispersion's lines are in the reciprocal axes of the conventional cell, and run from Γ up to the wave that doubles the primitive cell. A point with * is interpolated, which is least sure for the lowest branches, and can make a real mode imaginary, or an imaginary one real.", "The remaining notes are on the crystal's structure and ground state.", "The magnetic order is undecided, since the lowest states are too close to rank with confidence.", "The Fe ions lie on a symmetry axis and, by a rough count from the net moment, may have their d level partly filled, and no run started from a Jahn–Teller distortion that alternates from ion to ion. So r²SCAN+U could have missed a gap that needs such a distortion, or an order of the orbitals or charges.", "The ground state's Fermi level lies about 0.5 eV below a gap of about 1.6 eV, with 1 hole between them for every 15 atoms.", "The crystal comes out as a metal with its U, which suits insulators: a U favours moments, and an order of charges or orbitals that would open a gap can be missed."]}, "run_times": {"this_property": ["Our DFT code, r²SCAN+U single point, 53 runs (spin-polarised): from 12 s (15 atoms, 288 k-points) to 2.0 min (30 atoms, 144 k-points) on 16 vCPUs, summing to 62 min.", "phonopy, phonon spectrum and thermal properties from given force constants (15 atoms): 2 s on 4 vCPUs (AMD EPYC).", "phonopy, phonon spectrum and thermal properties from given force constants (15 atoms): 5 s on 1 vCPU (Intel Xeon).", "phonopy, phonon density of states from given force constants (15 atoms): 2 s on 1 vCPU (Intel Xeon).", "phonopy, phonon dispersion from given force constants (15 atoms): 1 s on 1 vCPU (Intel Xeon).", "Together these used 17 vCPU-hours."]}}